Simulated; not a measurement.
{"formula": "Ge2VSe4", "space_group": "R-3m", "property": "plasma frequency and Fermi velocity", "method": {"name": "r²SCAN+rVV10", "program": "The DFT code and BoltzTraP2 26.3.1", "known_error": "In our tests on 28 metals, its plasma frequencies missed the measured ones by 13% in the median and were mostly too high, most of all in the magnets Fe and FeSn, at 1.7 and 2.6 times the measured."}, "notes": ["BoltzTraP2 interpolated the bands from 1497 irreducible k-points. The sums over the Fermi surface are at 300 K, without spin–orbit coupling, averaged over magnetic domains. The plasma frequency is Drude's, unscreened. All electrons are taken to have one mean free path λ, which isn't calculated. Correlations that make electrons heavier are left out.", "These are the figures of the magnetic order that is given, and can change much with that order.", "The remaining notes are on the crystal's structure and ground state.", "Without a U, r²SCAN+rVV10 can turn an insulating sulfide or selenide with moments into a metal, as r²SCAN did GaV₄S₈ in our tests, though most such metals had no gap in HSE06 either.", "r²SCAN+rVV10 can give a metal moments that are too large, or that the real one lacks, and can choose the wrong order."], "caution": "The crystal's structure or ground state is in some doubt; see the notes after the results.", "values": {"plasma_frequency_eV": 2.08, "rms_fermi_velocity_1e5_m_per_s": 3.47, "resistivity_times_mean_free_path_1e-16_ohm_m2": 41.3, "lowest_plasma_frequency_eV": 0.43, "highest_plasma_frequency_eV": 2.53, "resistivity_times_mean_free_path_along_best_axis_1e-16_ohm_m2": 27.9, "resistivity_times_mean_free_path_along_worst_axis_1e-16_ohm_m2": null}, "structure": {"cell": {"a": 3.657, "c": 39.89}, "sites": [["Ge", "6c", 0, 0, 0.241], ["V", "3a", 0, 0, 0], ["Se", "6c", 0, 0, 0.1273], ["Se", "6c", 0, 0, 0.3695]], "relaxed_in": "r²SCAN+rVV10", "starting_structure": "a calculated one from the Alexandria database"}, "ground_state": {"method": "r²SCAN+rVV10", "program": "dft", "energy_above_hull_meV_per_atom": 41, "magnetic_order": "antiferromagnetic"}, "notes_on_the_results": {"notes": ["The plasma frequency is 2.53 eV in the ab plane and 0.43 along c, with a root mean square of 2.08. On their own k-mesh, these sums have 0.30 states per eV and atom at the Fermi level.", "The resistivity times λ is 27.9 × 10⁻¹⁶ Ω m² in the ab plane and 1100 along c, with a harmonic mean of 41.3. A product of over 999 isn't given as a value, since it is only rough, and the k-mesh's noise can make it far too low.", "The remaining notes are on the crystal's structure and ground state.", "A distortion to a lower symmetry strains the crystal by up to 0.8% and shifts atoms by up to 0.03 Å, which is averaged out in the structure that is given."]}, "run_times": {"this_property": ["r²SCAN+rVV10 single point with band energies, 9 runs (14 atoms, 320 k-points, spin-polarised): from 52 s (bands at 181 k-points) to 1.9 min (bands at 320 k-points) on 16 vCPUs (AMD EPYC), summing to 12 min.", "BoltzTraP2, band interpolation and Boltzmann transport, 4 runs (14 atoms, 18 bands): from 4 s (80 irreducible k-points) to 13 s (1,497 irreducible k-points) on 4 vCPUs (AMD EPYC), summing to 28 s.", "Together these used 3.4 vCPU-hours."]}}